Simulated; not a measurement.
{"formula": "C12H12Br2N2Zn", "space_group": "P-1", "property": "orbital make-up of the electronic states", "method": {"name": "r²SCAN+rVV10, with Löwdin's projections of the states", "program": "our DFT code", "known_error": "In our tests on 61 crystals, our DFT code and VASP agreed within 0.05 eV on a centre and 1 point on a share nine times in ten, but another choice of orbitals often changes a share by 10 to 60% of itself, and typically moves a centre by 0.1 eV, or by 0.3 for an early metal's d and 0.7 for a metal's p."}, "notes": ["Our DFT code projects the states on free atoms' orbitals, made orthogonal by Löwdin's method, and our own script averages over energy, so counts and shares are approximate.", "A shell's centre is the mean energy of the middle 80% of its filled states, over all its element's atoms, and its marks are the means around their 10% and 90% points. Its count includes its share of the bonds, so a formally empty shell has one too.", "What a shell has below the lowest energy that is counted, as in the 2s bands of N, O and F, is left out, so its count can be short.", "In our tests against measurement (in arXiv:1505.05245 and arXiv:2007.11150), r²SCAN put the d states of Zn and Cd 1.6 to 3.2 eV too high.", "Energies are from the valence-band top, and states are counted down to −12 eV, or −17 for Zn 3d. A shell may have gaps between its marks, so its centre is a mean and needn't be a level. Weight in a distant band can pull a mark far out, and the centre too.", "The shares of the highest filled and the lowest empty state are means over any states that are degenerate with them. Those within 0.3 eV can differ, since a flatter band nearby can outweigh that state.", "The rest of the states lies in shells that aren't named, such as most elements' outer s, or in no orbital, as between the atoms. Most metals' empty p shells aren't projected on, so their neighbours' counts and shares take in part of that weight.", "These states are calculated without spin–orbit coupling, which would split Br 4p.", "The remaining notes are on the crystal's structure and ground state.", "The gap in r²SCAN+rVV10 is typically 20 to 30% too narrow, by our tests."], "values": {"filled_shells": {"N 2p": {"electrons_per_atom": 3.7, "centre_eV": -4.38, "lower_mark_eV": -9.5, "upper_mark_eV": -1.0}, "H 1s": {"electrons_per_atom": 0.7, "centre_eV": -5.29, "lower_mark_eV": -9.7, "upper_mark_eV": -2.4}, "Zn 3d": {"electrons_per_atom": 10.0, "centre_eV": -4.72, "lower_mark_eV": -5.3, "upper_mark_eV": -3.3}, "C 2p": {"electrons_per_atom": 2.9, "centre_eV": -4.57, "lower_mark_eV": -9.3, "upper_mark_eV": -1.0}, "Br 4p": {"electrons_per_atom": 5.7, "centre_eV": -0.51, "lower_mark_eV": -2.3, "upper_mark_eV": -0.1}}, "shares_within_0.3_eV_of_the_valence_band_top_percent": {"Br 4p": 85, "C 2p": 8, "N 2p": 3, "Zn 3d": 2, "H 1s": 1, "the rest": 2}, "shares_within_0.3_eV_of_the_conduction_band_bottom_percent": {"C 2p": 68, "N 2p": 22, "H 1s": 3, "Br 4p": 1, "the rest": 6}, "shares_of_the_highest_filled_state_percent": {"Br 4p": 83, "C 2p": 12, "Zn 3d": 2, "N 2p": 2, "H 1s": 1, "the rest": 1}, "shares_of_the_lowest_empty_state_percent": {"C 2p": 67, "N 2p": 22, "H 1s": 3, "Br 4p": 1, "the rest": 7}}, "structure": {"cell": {"a": 5.506, "b": 8.812, "c": 13.839, "alpha": 89.63, "beta": 97.52, "gamma": 94.5}, "sites": [["N", "2i", 0.1389, 0.3176, 0.1668], ["N", "2i", 0.2352, 0.6161, 0.3183], ["H", "2i", -0.0036, 0.461, 0.3784], ["H", "2i", -0.0004, 0.79, 0.7172], ["H", "2i", 0.0643, 0.7341, 0.0705], ["H", "2i", 0.1406, 0.9425, 0.5937], ["H", "2i", 0.2089, 0.3442, 0.5414], ["H", "2i", 0.251, 0.4148, 0.0421], ["H", "2i", 0.2607, 0.079, 0.5155], ["H", "2i", 0.2761, 0.9961, 0.3421], ["H", "2i", 0.3242, 0.9475, 0.8183], ["H", "2i", 0.3183, 0.0049, 0.0747], ["H", "2i", 0.4576, 0.7853, 0.2638], ["H", "2i", 0.5183, 0.8614, 0.068], ["Zn", "2i", 0.3924, 0.4498, 0.2549], ["C", "2i", 0.0199, 0.7818, 0.796], ["C", "2i", 0.0161, 0.8432, 0.4069], ["C", "2i", 0.0611, 0.3098, 0.5836], ["C", "2i", 0.053, 0.5808, 0.3717], ["C", "2i", 0.0566, 0.7511, 0.9925], ["C", "2i", 0.0921, 0.034, 0.5427], ["C", "2i", 0.1195, 0.3329, 0.0695], ["C", "2i", 0.2015, 0.8699, 0.8536], ["C", "2i", 0.2061, 0.8788, 0.3508], ["C", "2i", 0.2231, 0.8557, 0.9547], ["C", "2i", 0.3096, 0.7633, 0.3079], ["C", "2i", 0.4141, 0.9444, 0.0238], ["Br", "2i", 0.3413, 0.4258, 0.8462], ["Br", "2i", 0.4722, 0.7116, 0.614]], "relaxed_in": "r²SCAN+rVV10", "starting_structure": "a measured one from the Crystallography Open Database"}, "ground_state": {"method": "r²SCAN+rVV10", "program": "our DFT code", "energy_above_hull_meV_per_atom": 161, "magnetic_order": "none"}, "run_times": {"this_property": ["Our DFT code, r²SCAN+rVV10 single point with density of states (58 atoms, 45 k-points, 280-point k-mesh for the density of states): 2.9 min on 16 vCPUs (AMD EPYC)."]}}